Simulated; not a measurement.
{"formula": "Fr2AgBiBr6", "space_group": "Fm-3m", "property": "relaxed structure and formation energy", "method": {"name": "r²SCAN+rVV10", "program": "dft", "known_error": "On compounds with a large volume per atom in our tests, it missed measured formation enthalpies by 0.06 eV per atom and volumes by 1.7% on average."}, "notes": ["A learned potential took the relaxation's first steps, and DFT finished it. No distortion of lower symmetry was looked for, except any that an order of spins or orbitals brings, so the crystal may be unstable against one.", "The values with spin–orbit coupling rest on a further run, with no atom moved. All the others leave it out. In our tests on four compounds of Pb, formation energies lay 0.12 eV per atom below measured enthalpies on average without the coupling, and 0.03 below with it.", "The hull is built from a list of measured and predicted phases of these elements, in the same method. Most of those were relaxed by a learned potential and then loosely by DFT, which in a few left the potential's cell as it was.", "Our list of phases has no other structure of this formula, so none was compared.", "Nearly all the compounds of Fr from which the hull is built are copies of like elements' compounds, so a missing competing phase is likelier than usual.", "Francium has no stable isotope, so this crystal is radioactive.", "r²SCAN+rVV10 puts Cu's and Ag's filled d levels too high, so such a compound's gap is typically 1 to 2 eV too narrow, and can close.", "With spin–orbit coupling a gap in r²SCAN+rVV10 is usually too narrow, so it needn't be nearer the real one than the gap without."], "values": {"formation_energy_eV_per_atom": -1.288, "energy_above_hull_meV_per_atom": 0, "band_gap_eV": 1.61, "gap_is_direct": false, "least_direct_gap_eV": 2.68, "density_g_per_cm3": 5.77, "volume_Å3_per_atom": 35.77, "magnetic_order": "none", "formation_energy_with_spin_orbit_eV_per_atom": -1.251, "band_gap_with_spin_orbit_eV": 1.33, "least_direct_gap_with_spin_orbit_eV": 1.93, "dimensions_of_bonding": 3, "is_polar": false, "nearest_neighbours_Å": {"Ag–Br": 2.79, "Bi–Br": 2.85, "Fr–Br": 3.98}, "neighbours": {"Fr": "12 Br at 3.98 Å [FrBr₁₂ cuboctahedron]", "Ag": "6 Br at 2.79 Å [AgBr₆ octahedron]", "Bi": "6 Br at 2.85 Å [BiBr₆ octahedron]", "Br": "1 Ag at 2.79 Å, 1 Bi at 2.85 Å (Ag–Br–Bi 180°) and 4 Fr at 3.98 Å"}, "lowest_mixture_of_other_formulas": [{"formula": "Fr3Bi2Br9", "space_group": "P6_3/mmc", "share_of_atoms": 0.467, "formation_energy_eV_per_atom": -1.41, "structure_is_by_analogy": true}, {"formula": "Fr3BiBr6", "space_group": "P4_2/m", "share_of_atoms": 0.333, "formation_energy_eV_per_atom": -1.594, "structure_is_by_analogy": true}, {"formula": "AgBr", "space_group": "Fm-3m", "share_of_atoms": 0.2, "formation_energy_eV_per_atom": -0.436, "structure_is_from": "the Materials Project"}], "energy_above_that_mixture_meV_per_atom": -11}, "structure": {"cell": {"a": 11.269}, "sites": [["Fr", "8c", 0.25, 0.25, 0.25], ["Ag", "4a", 0, 0, 0], ["Bi", "4b", 0.5, 0.5, 0.5], ["Br", "24e", 0.2475, 0, 0]], "relaxed_in": "r²SCAN+rVV10", "before_relaxation": {"source": "a guess, made by putting other elements into another crystal's structure, with its cell estimated from like compounds, by learned potentials and a fit to DFT's volumes", "space_group": "Fm-3m", "cell": {"a": 11.458}, "sites": [["Fr", "8c", 0.25, 0.25, 0.25], ["Ag", "4a", 0, 0, 0], ["Bi", "4b", 0.5, 0.5, 0.5], ["Br", "24e", 0.2481, 0, 0]]}}, "notes_on_the_results": {"notes": ["Through its 6 Br, Ag shares corners with 6 Bi. Through its 6 Br, Bi shares corners with 6 Ag. That count leaves out Fr.", "The formation energy is relative to bcc Fr (a calculated form, as the solid has never been made), fcc Ag, rhombohedral Bi and solid Br₂.", "The relaxed crystal is itself among the listed phases, one built by analogy with a form of Cs₂AgBiBr₆.", "No moments survive from a start with parallel spins.", "The band gap is indirect, from X to L. The least direct gap lies at a point near k = (0.74, 0.48, 0.28). Here k is in the reciprocal axes of the conventional cell."]}, "run_times": {"relaxation_and_ground_state": ["The learned potential PET-MAD, first guess at the structure, which DFT may not use (10 atoms): 15 s on 4 vCPUs (Intel Xeon).", "r²SCAN+rVV10 single point, 2 runs (10 atoms): 20 s (16 k-points) and 29 s (3×3×3 k-mesh, spin-polarised) on 4 vCPUs (Intel Xeon).", "r²SCAN+rVV10 relaxation (10 atoms, 3×3×3 k-mesh, 5 steps): 53 s on 4 vCPUs (Intel Xeon).", "r²SCAN+rVV10 relaxation (10 atoms, 5×5×5 k-mesh, 2 steps): 17 s on 16 vCPUs (Intel Xeon).", "r²SCAN+rVV10 single point with band energies, 5 runs (10 atoms, 3×3×3 k-mesh): from 32 s (bands at 15 k-points) to 40 s (bands at 22 k-points) on 4 vCPUs (Intel Xeon), summing to 2.9 min.", "r²SCAN+rVV10+SOC single point with band energies, 2 runs (10 atoms, 16 k-points): 18 s (bands at 8 k-points) and 53 s (with a search for the band edges over many further k-points) on 16 vCPUs (AMD EPYC).", "Together these used 43 vCPU-minutes."]}}